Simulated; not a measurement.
{"formula": "BaMg3TiN4", "space_group": "Cm", "property": "point defect", "of": {"defect": "Dy on Ba's site"}, "method": {"name": "HSE06 supercell at one k-point, with the atoms held where r²SCAN left them after a search in PBEsol, and corrected for its size, with the 4f electrons of Dy held in the core, as many as Dy³⁺ has", "program": "VASP 6.6.1, with our DFT code for the band gap and the permittivities, and pydefect 0.10.1 for the correction", "known_error": "This sort of defect wasn't checked systematically, but donors' levels deeper than 0.1 eV were 0.3 eV from measured ones on average, and anion vacancies' 0.5 eV; any level at which the 4f shell of Dy gains or loses an electron is missing, and so is any charge that needs one."}, "notes": ["Charges from +1 to −1 were calculated, in a supercell of 72 atoms whose images lie 11.0 Å apart. There, at one mean-value k-point, away from Γ, VASP relaxed eleven defect structures with PBEsol, and then, with r²SCAN, the best at each charge that the defect held. A relaxation stops, often at its first step in the second functional, once it is predicted to gain under 4 meV more in the first or 8 meV in the second, and that gain is counted. One that runs out of steps may have up to 50 meV left. The size correction (after Kumagai and Oba) uses a static permittivity of 14.8 to 17.2 by axis.", "Only the nearest neighbours are listed, so longer bonds may be left out.", "The remaining notes are on the crystal's structure and ground state.", "The gap in r²SCAN is typically 20 to 30% too narrow, by our tests."], "caution": "Some of these results are doubtful; see the notes after them.", "values": {"host_band_gap_eV": 3.33, "stable_charges": [1, 0], "further_charges_may_be_stable": true, "transition_levels": [{"charges": "+1/0", "above_valence_band_eV": 2.86, "below_conduction_band_eV": 0.46}]}, "structure": {"cell": {"a": 11.807, "b": 3.516, "c": 8.434, "beta": 134.28}, "sites": [["Ba", "2a", 0, 0, 0], ["Mg", "2a", 0.1848, 0, 0.5553], ["Mg", "2a", 0.3748, 0, 0.1948], ["Mg", "2a", 0.651, 0, 0.8303], ["Ti", "2a", 0.8204, 0, 0.4572], ["N", "2a", 0.2541, 0, 0.8546], ["N", "2a", 0.4044, 0, 0.6183], ["N", "2a", 0.62, 0, 0.3696], ["N", "2a", 0.7781, 0, 0.1967]], "relaxed_in": "r²SCAN", "starting_structure": "a calculated one, made by putting other elements into a structure from the Materials Project or the Crystallography Open Database and relaxing it with the learned potential PET-OMat"}, "ground_state": {"method": "r²SCAN", "program": "our DFT code", "energy_above_hull_meV_per_atom": 0, "magnetic_order": "none"}, "notes_on_the_results": {"notes": ["VASP then ran HSE06 on four of the defect's structures and on the perfect cell, with the atoms held. Those are the states that were stable in r²SCAN or might become so, and the hybrid hasn't tested any other charge. The valence-band top is the perfect cell's highest level, moved by r²SCAN's step from its k-point to the true top, and the gap of 3.3 eV is HSE06's by our DFT code.", "A charge of −1 isn't counted, since its last carriers may belong to the host, and stay near the defect only in so small a cell. But it may be a real state of the defect.", "As the Fermi level rises through the gap, the defect's charge seems to go from +1 to 0, then −1. (+1/0) lies 2.86 eV above the valence-band top and 0.46 eV below the conduction-band bottom. (0/−1) isn't settled, and came out 3.25 eV above the valence-band top and 0.07 eV below the conduction-band bottom.", "Counting from the valence-band top, the study from r²SCAN's energies, in the same gap, has (+1/0) at 2.69 eV. That study's energy at a charge of 0 isn't plain r²SCAN's, whose self-interaction tends to spread a carrier. The trapped electron's energy is taken from its orbital, as calculated in the same structure without that carrier. Not all of that study's levels are settled.", "At a charge of +1, it has 5 N at 2.38 to 3.20 Å, 5 Mg at 2.99 to 3.37 Å and 2 Ti at 3.44 Å, where Ba had 8 N at 2.84 to 3.11 Å, 7 Mg at 3.29 to 3.45 Å and 3 Ti at 3.45 Å (of which 2 Mg are now 3.79 Å away, 1 Ti is now 3.73 Å away and 3 N are now 3.22 to 3.39 Å away), and lies 0.4 Å off the site. At a charge of 0, with one unpaired electron and 62% of the atoms' spin on one Dy and two Ti, it has 6 N at 2.48 to 3.11 Å, 5 Mg at 3.03 to 3.48 Å and 2 Ti at 3.33 Å, where Ba had 8 N at 2.84 to 3.11 Å, 7 Mg at 3.29 to 3.45 Å and 3 Ti at 3.45 Å (of which 2 Mg are now 3.78 Å away, 1 Ti is now 3.82 Å away and 2 N are now 3.56 Å away), and lies 0.5 Å off the site. At a charge of −1, it has 6 N at 2.50 to 2.99 Å, 5 Mg at 3.05 to 3.57 Å and 2 Ti at 3.22 Å, where Ba had 8 N at 2.84 to 3.11 Å, 7 Mg at 3.29 to 3.45 Å and 3 Ti at 3.45 Å (of which 2 Mg are now 3.75 Å away, 1 Ti is now 3.86 Å away and 2 N are now 3.63 Å away), and lies 0.5 Å off the site.", "With self-interaction taken out, the study in r²SCAN traps an electron 0.64 eV from the conduction-band bottom, at a charge of 0. Methods can differ by half an eV or more on such a carrier, even on one structure.", "The 4f electrons of Dy are held in the core, so any band edge, level or trapping that they would bring is left out. At a charge of −1 the extra electrons spread widely from each of the search's usual starting structures that settled in PBEsol, whose conduction band lies too low. So four distorted starting structures were relaxed again at a k-point where that band lies 0.20 eV higher. None gave a settled structure with those electrons localised in the gap. A DX centre isn't ruled out.", "No starting structure put a second electron into the first one's distortion, so a state with two may lie lower than any here, which would deepen its level or add one.", "HSE06 often makes so wide a gap too narrow, by a few tenths of an eV or, in the widest, by over 2 eV, so levels may lie further from one edge or both than is given, and one just inside the true gap may be missed."]}, "run_times": {"this_property": ["Our DFT code, r²SCAN single point (9 atoms, 81 k-points): 16 s on 4 vCPUs (Intel Xeon).", "Our DFT code, HSE06 single point with band energies (9 atoms, 81 k-points, bands at 8 k-points): 83 s on 16 vCPUs (AMD EPYC).", "Our DFT code, r²SCAN single point with band energies (9 atoms, 192 k-points, bands at 4 k-points): 18 s on 4 vCPUs (Intel Xeon).", "Our DFT code, r²SCAN DFPT Γ-point phonons, permittivity and Born charges with their ground state (9 atoms, 144 k-points, further k-points of its own for the field's response): 22 s on 16 vCPUs (AMD EPYC).", "pydefect, finite-size charge corrections, 17 runs: 2 to 4 s each on 4 vCPUs, summing to 43 s.", "Its runs, timed or not, include those on the perfect crystal, and the semilocal search for the defect's structures."]}}